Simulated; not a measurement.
{"formula": "NaV2Cl6", "space_group": "C2/m", "property": "magnetic ground state among collinear orders", "method": {"name": "r²SCAN+U (U = 1 eV on V)", "program": "dft", "known_error": "On oxides and halides with a U in our tests, it told rightly whether a magnet has a net moment or is an antiferromagnet in 158 of 184, missed measured ordered moments by 0.3 μB on average, and gave an order to 10 of 11 that really have none. Its competing phases and elements may have used any of our builds. Put on one zero, their energies agreed within 0.13 meV per atom in nine of ten, but about one magnetic run in fifty ended in another state."}, "notes": ["The moments are spins alone, and a site's is that within a sphere whose radius is about 0.4 of its atom's shortest bond.", "The polarisation is averaged over about 0.1 eV.", "With a U, an order of the d orbitals can distort a crystal far more than it really does."], "caution": "Some of these results are doubtful; see the notes after them.", "structure": {"cell": {"a": 6.244, "b": 10.917, "c": 6.129, "beta": 90.12}, "sites": [["Na", "2a", 0, 0, 0], ["V", "4h", 0, 0.3344, 0.5], ["Cl", "4i", 0.363, 0, 0.2742], ["Cl", "8j", 0.1792, 0.1791, 0.7243]], "relaxed_in": "r²SCAN+U (U = 1 eV on V)", "starting_structure": "a calculated one from the Alexandria database"}, "values": {"magnetic_order": "ferromagnetic", "kind_of_order_is_decided_in_this_method": false, "net_moment_μB_per_formula_unit": 5.0, "magnetisation_T": 0.28, "site_moments_μB": {"V": 2.15}, "spin_polarisation_at_fermi_level_percent": 100, "whole_band_gap_of_the_insulating_spin_eV": 5.02, "list_of_orders": [{"order": "parallel spins", "energy_meV_per_magnetic_atom": 0}, {"order": "spins opposed in none of the V–V pairs at 3.62 Å and all at 6.13 Å", "energy_meV_per_magnetic_atom": 1.0}, {"order": "spins opposed in 1/3 of the V–V pairs at 3.62 Å and none at 6.13 Å", "energy_meV_per_magnetic_atom": 7.1}, {"order": "spins opposed in 1/3 of the V–V pairs at 3.62 Å and all at 6.13 Å", "energy_meV_per_magnetic_atom": 7.6}, {"order": "spins opposed in all of the V–V pairs at 3.62 Å and all at 6.13 Å", "energy_meV_per_magnetic_atom": 54}]}, "ground_state": {"method": "r²SCAN+U", "program": "dft", "energy_above_hull_meV_per_atom": 0}, "notes_on_the_results": {"notes": ["By their coarse meshes of k-points, the list's energies can be several meV off.", "The crystal's structure is within 0.1 Å of space group P-31m.", "The crystal's relaxation began in space group P-31m with 9 atoms in the primitive cell, and didn't keep that symmetry.", "The magnetic order is undecided, since the lowest states are too close to rank with confidence. One of them has opposed spins and no net moment, and the values are for another.", "This is the lowest state found from 14 collinear starts. The list's distances and energies, per V, are from rougher runs with fewer k-points, on the structure relaxed from parallel spins. With the full k-points, and relaxed only where that promised a gain, the best other state lies 1.0 meV per V higher. The list leaves out further states, from +10.8 up.", "The electrons with a U may settle in several states, and this is the lowest that a search found in this cell. The orbitals with a U have less symmetry than the starting structure, and the atoms were free to follow. A run that starts from free atoms' orbitals, with high parallel spins, ends instead in another metallic state. That lies 6 meV per atom above the lowest state that a search of the orbitals finds, with both on a starting guess that a learned potential had relaxed and DFT hadn't.", "It is a half-metal, with its gap in the minority spin.", "The crystal comes out as a metal with its U, which suits insulators: a U favours moments, and an order of charges or orbitals that would open a gap can be missed."]}}